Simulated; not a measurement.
{"material": "amorphous Sb₃₇Ge₃₀Se₃₃", "nominal_atomic_percent": {"Ge": 30.0, "Sb": 37.0, "Se": 33.0}, "how_its_cells_were_made": "A learned potential (a NEP) cooled 6 melts of about 100 atoms (starting temperature 1200 K) at 0.7 K/ps, under 0.3 GPa, and another, PET-MAD, annealed them. VASP, in r²SCAN+rVV10 without spin, then relaxed each glass's atoms and volume at 0 K. The melts were cooled under a load, which was chosen to bring six trial glasses near their measured densities. So fast a quench leaves more disorder than a real glass has, and the composition may really crystallise or unmix.", "cell": "Number 1 of 6. One cell's values scatter about the glass's.", "atoms_in_the_cell": {"Ge": 29, "Sb": 36, "Se": 32}, "structure": {"method": "A learned potential's quench, last relaxed in r²SCAN+rVV10 by our DFT code.", "cubic_cell_side_angstrom": 14.122, "positions_angstrom": {"Ge": [[0.05, 12.18, 12.85], [2.06, 10.98, 3.36], [6.07, 8.25, 4.18], [12.07, 1.03, 5.94], [6.81, 1.15, 8.29], [11.17, 13.72, 11.17], [8.14, 6.78, 4.39], [3.95, 6.2, 12.01], [12.0, 12.73, 0.95], [5.79, 13.44, 9.71], [10.9, 13.51, 3.03], [9.11, 2.81, 4.02], [1.84, 14.1, 5.11], [10.57, 5.09, 11.86], [4.81, 11.19, 9.3], [2.72, 9.46, 1.42], [12.62, 4.35, 6.57], [8.69, 0.51, 3.19], [1.78, 7.47, 2.68], [10.81, 3.76, 2.51], [8.0, 11.26, 4.43], [8.77, 11.2, 10.87], [3.36, 11.52, 7.32], [11.52, 11.85, 4.74], [5.95, 11.42, 1.74], [6.16, 9.26, 12.05], [2.54, 7.68, 5.01], [2.13, 10.06, 5.7], [13.51, 2.39, 11.37]], "Sb": [[12.56, 9.88, 11.03], [3.97, 2.96, 12.78], [13.06, 4.56, 3.73], [7.13, 4.5, 3.41], [3.29, 3.46, 6.99], [6.56, 5.66, 11.73], [0.98, 5.97, 6.38], [9.01, 3.35, 13.2], [9.15, 5.57, 1.45], [11.49, 3.5, 9.91], [2.09, 5.08, 13.51], [11.78, 8.04, 8.95], [2.96, 5.16, 2.09], [7.7, 4.68, 8.0], [9.99, 2.76, 6.54], [13.48, 3.4, 13.94], [7.47, 13.37, 11.85], [3.42, 5.39, 9.51], [6.06, 2.91, 6.31], [12.15, 5.98, 13.8], [13.69, 6.24, 10.1], [13.26, 7.48, 3.05], [2.47, 10.53, 10.63], [10.09, 9.34, 12.44], [2.32, 1.09, 8.52], [1.63, 7.58, 8.64], [14.06, 7.74, 12.54], [13.49, 10.49, 3.48], [11.09, 2.01, 0.54], [5.39, 1.8, 1.93], [9.34, 1.65, 10.84], [5.89, 6.69, 9.07], [1.08, 3.03, 2.57], [9.52, 7.18, 10.53], [7.03, 9.67, 9.47], [14.0, 9.97, 7.13]], "Se": [[2.46, 12.16, 12.62], [7.53, 0.43, 1.09], [7.34, 13.51, 4.81], [4.69, 6.75, 5.46], [13.56, 14.08, 10.95], [12.41, 10.4, 1.13], [14.09, 13.78, 0.62], [5.99, 11.37, 13.24], [2.86, 2.25, 4.56], [9.86, 10.39, 5.65], [9.13, 0.6, 7.82], [5.77, 3.83, 0.36], [10.43, 12.67, 13.28], [5.14, 8.89, 1.96], [3.96, 13.7, 6.55], [6.88, 2.77, 10.11], [8.91, 6.69, 6.58], [13.11, 7.62, 5.73], [2.85, 13.16, 3.06], [1.35, 12.02, 8.63], [9.86, 7.57, 2.99], [1.46, 3.01, 10.44], [12.66, 0.91, 3.62], [3.87, 8.57, 12.42], [3.5, 0.99, 0.32], [6.12, 10.24, 5.51], [3.97, 0.68, 10.46], [13.81, 2.26, 6.99], [8.34, 10.82, 2.16], [10.59, 12.01, 9.51], [7.34, 7.59, 13.3], [12.44, 12.89, 6.67]]}}, "density": {"method": "The volume that VASP's r²SCAN+rVV10 gave after the learned potential's quench.", "known_error": "It was about 4% under the measured density in 32 chalcogenide glasses and films.", "g_per_cm3": 5.32}, "thermal_conductivity": {"method": "Calculated by the harmonic theory of Allen and Feldman, in r²SCAN+rVV10 without spin, by our plane-wave PAW DFT code. That relaxed the cell's atoms again at its volume, to 0.003 eV/Å, and found its force constants by perturbation theory, at 300 eV and Γ. They were interpolated to 4×4×4 wavevectors. The long-ranged forces of the Born charges are left out in this cell, where the filled and empty levels at that k-point, which may be a defect's, lie within 0.5 eV, and the levels there are smeared by 0.05 eV. A mode's diffusivity sums its couplings to the others by the heat flux, and we gave that sum's delta function a Gaussian's standard deviation of 0.4 meV, which is four spacings of the lower half of the modes. The modes have Bose–Einstein statistics, and the structure is frozen at every temperature. Anharmonicity, the long free paths of sound waves, any electrons' heat and a film's interfaces are left out.", "known_error": "It usually reads low, and it failed its check on changes. For about 35 chalcogenide glasses and films at room temperature, it gave a median of about 0.75 of the measured value, and 0.6 to 1.15 for eight in ten. Most bulk selenides read about 0.7, as did Ge₂Sb₂Te₅, the best-measured film, while one laboratory's films and two Te-rich glasses mostly read high. It followed the changes among bulk Ge–Ga–Se glasses, but among like tellurides it did worse than assuming none. Other temperatures are unchecked, and many such glasses soften or crystallise below 600 K.", "at_300_k_w_per_m_k": 0.171, "along_x_y_and_z_at_300_k_w_per_m_k": [0.176, 0.188, 0.15], "by_temperature_w_per_m_k": {"100 K": 0.157, "150 K": 0.165, "200 K": 0.169, "250 K": 0.17, "300 K": 0.171, "400 K": 0.172, "500 K": 0.173, "600 K": 0.173}}, "run_times": ["r²SCAN+rVV10 relaxation, perturbation theory and Allen–Feldman sums in our DFT code (97 atoms): 818 s on 16 vCPUs (AMD EPYC)."]}